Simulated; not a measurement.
{"material": "amorphous SiO₂/largely crystalline HfO₂ with an oxide layer of 75% Ti and 25% Mg", "family": "dipole layers between amorphous silica and largely crystalline hafnia", "design": {"dopant": "Mg", "codopant": "Ti", "share": 75}, "added_cations_1e14_per_cm2": {"Mg": 1.81, "Ti": 5.44}, "method": "Learned potentials made this structure. NEP89 quenched the two films, and PET-MAD relaxed them, and then, with every mass set to 25 u, melted the middle of the stack at 5000 K, held it at 3200 K for 4.5 ps, cooled it to 1400 K in 9 ps and then to 100 K, and relaxed it. r²SCAN at 500 eV (PAW, Γ point, dipole correction) then relaxed it for up to 12 steps, towards 0.12 eV/Å. Atoms tagged 0 stayed where the potentials put them, and those tagged 2 moved as one body. The undoped stacks' and crystalline oxides' values were calculated beforehand in the DFT code, with the same PAW files. A threshold shift is the vacuum step of a blank, which is the same stack with a layer of HfO₂, less this stack's.", "check_against_measurements": "This method missed its check: for six elements, differences between mean shifts were 0.32 V off, where 0.25 was allowed and predicting no change gives 0.44. That supports a large change's direction, and not its size. The other quantities are unchecked. Measured with Ti alone, in other stacks: about +0.25 V for 1 nm of its oxide (Maeng et al., Applied Physics Letters 96, 082905, 2010).", "limits": "There is no silicon channel, gate metal or fixed charge, and the layer was put at the interface by hand. The potentials have no explicit long-range electrostatics. PET-MAD's energies favour large dipoles more than r²SCAN's do, so it probably exaggerates differences between layers. The slab's free faces can set its gap. The melt's height is fixed by an assumed volume for each oxide, which the added thickness mostly repeats.", "note": "This is one small glass. Its step scatters from glass to glass by 0.6 to 1.2 V, depending on the layer, so only the mean of many is a prediction. A state's shares are as the DFT code divides it among the atoms, and another division would give other shares.", "zero_of_the_shifts": "The blank only adds HfO₂ to HfO₂, which should shift nothing, yet its vacuum step lies 0.26 ± 0.05 V from that of the stack with no layer, for an unknown cause. So the zero of these shifts is unsure by about that much, and those from the blank were mostly more negative than the measured ones. This layer's mean shift is negative from the blank and positive from the stack with no layer, so the calculation doesn't show which way it moves a threshold.", "threshold_shift_of_all_cells_V": {"mean": -0.209, "standard_error": 0.064, "cells": 125, "mean_from_the_stack_with_no_layer": 0.057}, "r2SCAN": {"vacuum_step_hafnia_less_silica_eV": -0.534, "slab_gap_eV": 3.041, "highest_filled_state_shares": {"O": 0.94, "Si": 0.0, "Hf": 0.04, "Ti": 0.02, "Mg": 0.0}, "lowest_empty_state_shares": {"O": 0.2, "Si": 0.0, "Hf": 0.03, "Ti": 0.76, "Mg": 0.0}, "threshold_shift_V": -1.074, "largest_force_left_eV_per_angstrom": 0.115, "dopants": {"Mg": {"effective_coordination_number": 4.11, "oxygen_bond_angstrom": 1.967, "share_of_its_oxygens_on_Si": 0.12, "share_of_its_oxygens_on_Hf": 0.88}, "Ti": {"effective_coordination_number": 4.55, "oxygen_bond_angstrom": 1.884, "share_of_its_oxygens_on_Si": 0.25, "share_of_its_oxygens_on_Hf": 0.67}}, "Si_O_Si_bridges": 42, "oxygens_on_one_Si": 11, "O_O_bonds": 0}, "structure_from_the_learned_potentials": {"cell_angstrom": [10.5, 10.5, 28.0], "elements": "O O O Si O Si O Si O O O Si Si O Si O Si O O Si O O O Si Si O O O Si Si O Si O Si O Si O Si O Si O O Si O Si O O O O Si O O O O O O O O O O Si O Si O Si O O O O O Si O Hf Hf O Hf O O O O O O Hf O Hf Hf O Hf O Hf O O O O O Hf Hf Hf O O Hf O Hf O O O O Hf Hf O O O Hf O O O Hf O O Hf O O O Hf O O O O O O Hf O Hf O O O Hf O O Hf O O Hf O Ti O Ti O O O O O Mg Ti O O O O O O O Ti Ti Ti Mg O", "tags": "1110100110100011111010010000001110010101011001001011010100111100100011102221121221221211112211121112121211212121221211222122212121112122121212211111111111111111111111", "positions_angstrom": [[6.314, 6.582, 15.404], [3.798, 1.937, 10.976], [4.324, 10.492, 9.497], [3.048, 6.274, 8.326], [5.817, 5.859, 9.798], [3.704, 4.766, 5.861], [3.866, 1.414, 7.371], [3.183, 0.493, 10.561], [0.462, 7.512, 15.373], [5.513, 8.206, 5.246], [6.956, 5.563, 12.186], [8.765, 9.824, 6.179], [5.03, 0.634, 8.188], [2.208, 0.648, 5.422], [1.111, 7.505, 10.985], [2.836, 10.176, 11.927], [5.672, 7.252, 8.904], [6.292, 0.494, 10.982], [8.287, 1.757, 9.778], [8.962, 6.721, 6.37], [2.429, 7.31, 11.912], [8.94, 5.704, 7.65], [10.147, 10.12, 5.334], [2.055, 3.704, 12.497], [7.987, 1.631, 8.165], [7.657, 6.452, 5.399], [0.04, 3.918, 8.807], [5.44, 9.821, 7.296], [5.764, 9.775, 5.689], [8.961, 4.293, 8.446], [3.462, 3.107, 15.222], [6.444, 9.34, 11.149], [1.563, 8.375, 9.673], [3.611, 1.467, 5.771], [2.461, 5.691, 5.258], [6.786, 4.943, 10.733], [8.666, 0.412, 7.368], [7.24, 1.801, 11.019], [1.766, 6.825, 7.505], [0.975, 9.774, 9.06], [6.324, 6.992, 7.443], [8.068, 4.512, 9.822], [4.641, 2.872, 11.971], [6.371, 1.542, 8.238], [6.106, 6.777, 5.838], [8.045, 9.284, 11.526], [8.414, 3.063, 7.516], [5.112, 5.533, 5.435], [9.956, 9.827, 9.673], [1.471, 6.856, 5.896], [6.32, 8.471, 9.752], [1.814, 0.529, 9.681], [4.819, 0.511, 5.094], [3.64, 4.112, 12.221], [8.879, 8.308, 6.775], [6.094, 3.253, 11.017], [3.632, 4.993, 7.481], [3.628, 3.132, 5.448], [0.284, 6.139, 10.567], [1.221, 3.72, 11.119], [9.613, 9.642, 11.272], [5.32, 8.8, 12.18], [1.202, 9.896, 5.841], [1.726, 8.403, 5.361], [4.966, 2.582, 14.992], [1.096, 9.805, 7.445], [4.09, 7.516, 8.524], [7.354, 10.024, 5.362], [5.168, 2.267, 13.359], [2.424, 5.423, 9.563], [0.965, 4.778, 9.934], [10.402, 6.494, 5.628], [4.284, 9.396, 22.472], [9.54, 9.391, 22.484], [5.43, 0.643, 22.906], [3.112, 9.412, 18.697], [0.242, 4.359, 16.035], [0.504, 2.391, 21.087], [10.168, 0.441, 12.08], [5.756, 5.895, 21.087], [5.426, 4.146, 22.901], [1.826, 9.46, 17.17], [4.28, 5.892, 22.471], [8.286, 2.391, 20.901], [6.12, 4.32, 17.387], [1.621, 0.643, 21.369], [10.075, 2.568, 14.251], [6.175, 7.686, 17.093], [9.675, 2.34, 17.14], [8.617, 5.928, 18.835], [0.507, 9.392, 21.089], [8.281, 5.894, 20.9], [5.197, 6.098, 17.951], [7.062, 4.273, 19.296], [2.002, 4.21, 19.226], [1.616, 7.642, 21.365], [1.521, 2.947, 15.199], [3.115, 2.355, 18.802], [7.037, 7.631, 19.108], [2.99, 0.648, 22.845], [0.521, 0.626, 17.448], [0.183, 7.637, 22.899], [3.271, 5.795, 18.65], [5.426, 7.643, 22.902], [2.462, 6.176, 16.909], [7.107, 0.633, 19.269], [8.244, 0.643, 22.862], [8.539, 9.224, 18.656], [4.281, 2.392, 22.474], [1.85, 0.587, 19.186], [3.029, 5.889, 20.882], [7.884, 1.998, 15.151], [1.617, 4.141, 21.367], [3.035, 9.404, 20.884], [1.966, 2.175, 13.134], [5.761, 9.396, 21.092], [8.469, 2.367, 18.848], [4.363, 0.677, 18.537], [2.986, 4.144, 22.84], [9.538, 2.388, 22.484], [0.501, 5.89, 21.084], [9.639, 4.211, 19.128], [8.241, 7.643, 22.857], [6.872, 4.143, 21.383], [0.183, 4.14, 22.901], [4.355, 3.76, 18.265], [3.034, 2.39, 20.883], [9.656, 10.112, 14.372], [2.987, 7.645, 22.834], [5.912, 3.81, 15.456], [2.525, 7.921, 15.888], [1.227, 0.937, 15.382], [9.535, 5.889, 22.483], [2.257, 9.226, 14.157], [8.24, 4.142, 22.857], [8.29, 9.4, 20.901], [1.197, 0.258, 13.483], [0.187, 0.64, 22.904], [9.666, 7.592, 19.09], [6.876, 0.644, 21.386], [4.22, 8.512, 17.174], [5.76, 2.393, 21.093], [6.871, 7.644, 21.384], [9.65, 9.723, 16.934], [9.408, 8.49, 15.496], [9.646, 0.608, 18.994], [8.876, 3.5, 15.712], [3.83, 7.438, 14.373], [8.708, 4.948, 14.422], [1.768, 2.431, 17.325], [0.034, 8.4, 11.821], [8.123, 4.768, 17.014], [0.098, 5.703, 14.607], [7.409, 6.17, 14.011], [6.876, 2.383, 17.566], [7.942, 2.003, 12.401], [8.293, 7.645, 16.848], [6.793, 9.66, 17.228], [2.45, 7.594, 19.251], [5.198, 1.253, 15.912], [8.444, 7.605, 14.08], [8.869, 1.303, 13.852], [5.976, 0.757, 17.551], [3.538, 8.407, 12.916], [0.555, 3.932, 17.899], [1.448, 4.599, 13.684]]}, "structure_after_r2SCAN": {"cell_angstrom": [10.5, 10.5, 28.0], "elements": "O O O Si O Si O Si O O O Si Si O Si O Si O O Si O O O Si Si O O O Si Si O Si O Si O Si O Si O Si O O Si O Si O O O O Si O O O O O O O O O O Si O Si O Si O O O O O Si O Hf Hf O Hf O O O O O O Hf O Hf Hf O Hf O Hf O O O O O Hf Hf Hf O O Hf O Hf O O O O Hf Hf O O O Hf O O O Hf O O Hf O O O Hf O O O O O O Hf O Hf O O O Hf O O Hf O O Hf O Ti O Ti O O O O O Mg Ti O O O O O O O Ti Ti Ti Mg O", "tags": "1110100110100011111010010000001110010101011001001011010100111100100011102221121221221211112211121112121211212121221211222122212121112122121212211111111111111111111111", "positions_angstrom": [[6.605, 6.245, 15.593], [3.858, 1.928, 10.799], [4.352, 10.414, 9.462], [3.048, 6.274, 8.326], [5.834, 5.856, 9.797], [3.704, 4.766, 5.861], [3.866, 1.414, 7.371], [3.218, 0.47, 10.487], [0.672, 7.454, 15.214], [5.513, 8.206, 5.246], [7.0, 5.5, 12.179], [8.765, 9.824, 6.179], [5.03, 0.634, 8.188], [2.208, 0.648, 5.422], [1.168, 7.475, 10.965], [2.914, 10.15, 11.844], [5.68, 7.249, 8.905], [6.369, 0.49, 10.925], [8.354, 1.745, 9.747], [8.962, 6.721, 6.37], [2.5, 7.259, 11.859], [8.94, 5.704, 7.65], [10.147, 10.12, 5.334], [2.211, 3.659, 12.344], [7.987, 1.631, 8.165], [7.657, 6.452, 5.399], [0.04, 3.918, 8.807], [5.44, 9.821, 7.296], [5.764, 9.775, 5.689], [8.961, 4.293, 8.446], [3.729, 3.098, 15.038], [6.526, 9.343, 11.103], [1.6, 8.348, 9.649], [3.611, 1.467, 5.771], [2.461, 5.691, 5.258], [6.814, 4.929, 10.714], [8.666, 0.412, 7.368], [7.322, 1.791, 10.992], [1.766, 6.825, 7.505], [1.0, 9.744, 9.048], [6.324, 6.992, 7.443], [8.105, 4.526, 9.82], [4.726, 2.82, 11.81], [6.371, 1.542, 8.238], [6.106, 6.777, 5.838], [8.117, 9.282, 11.515], [8.414, 3.063, 7.516], [5.112, 5.533, 5.435], [9.978, 9.769, 9.636], [1.471, 6.856, 5.896], [6.38, 8.464, 9.715], [1.836, 0.51, 9.636], [4.819, 0.511, 5.094], [3.781, 4.096, 12.04], [8.879, 8.308, 6.775], [6.179, 3.224, 10.919], [3.632, 4.993, 7.481], [3.628, 3.132, 5.448], [0.308, 6.117, 10.576], [1.294, 3.66, 11.027], [9.681, 9.619, 11.242], [5.418, 8.8, 12.132], [1.202, 9.896, 5.841], [1.726, 8.403, 5.361], [5.21, 2.529, 14.775], [1.096, 9.805, 7.445], [4.09, 7.516, 8.524], [7.354, 10.024, 5.362], [5.285, 2.156, 13.15], [2.432, 5.43, 9.555], [0.977, 4.766, 9.911], [10.402, 6.494, 5.628], [4.653, 9.447, 22.248], [9.91, 9.442, 22.26], [5.8, 0.694, 22.682], [3.443, 9.459, 18.495], [0.513, 4.309, 15.827], [0.874, 2.442, 20.863], [10.284, 0.439, 11.972], [6.125, 5.946, 20.863], [5.796, 4.196, 22.677], [2.125, 9.454, 17.001], [4.649, 5.943, 22.247], [8.656, 2.442, 20.677], [6.409, 4.448, 17.047], [1.991, 0.694, 21.145], [10.313, 2.468, 14.062], [6.466, 7.718, 17.031], [9.975, 2.316, 16.952], [8.976, 5.972, 18.618], [0.876, 9.444, 20.865], [8.651, 5.945, 20.676], [5.506, 6.151, 17.926], [7.406, 4.326, 19.038], [2.367, 4.221, 19.024], [1.986, 7.692, 21.141], [1.795, 2.9, 15.025], [3.47, 2.4, 18.569], [7.345, 7.723, 18.943], [3.36, 0.698, 22.621], [0.827, 0.624, 17.292], [0.553, 7.688, 22.675], [3.591, 5.828, 18.48], [5.795, 7.694, 22.678], [2.703, 6.145, 16.757], [7.447, 0.69, 19.032], [8.614, 0.694, 22.638], [8.873, 9.286, 18.491], [4.65, 2.443, 22.25], [2.207, 0.629, 18.974], [3.399, 5.94, 20.658], [8.163, 1.87, 15.058], [1.987, 4.192, 21.143], [3.405, 9.455, 20.66], [2.179, 2.131, 12.974], [6.131, 9.447, 20.868], [8.736, 2.477, 18.611], [4.706, 0.711, 18.305], [3.356, 4.195, 22.616], [9.908, 2.439, 22.26], [0.871, 5.941, 20.86], [10.012, 4.284, 18.905], [8.61, 7.694, 22.633], [7.241, 4.194, 21.159], [0.553, 4.191, 22.678], [4.661, 3.784, 17.889], [3.403, 2.442, 20.659], [9.88, 10.02, 14.21], [3.357, 7.696, 22.61], [6.214, 3.738, 15.145], [2.757, 7.891, 15.77], [1.482, 0.896, 15.222], [9.905, 5.94, 22.259], [2.442, 9.16, 14.055], [8.61, 4.193, 22.633], [8.66, 9.452, 20.677], [1.367, 0.2, 13.352], [0.557, 0.691, 22.68], [9.993, 7.651, 18.915], [7.245, 0.695, 21.162], [4.52, 8.51, 16.983], [6.13, 2.444, 20.869], [7.24, 7.695, 21.16], [9.981, 9.673, 16.76], [9.631, 8.426, 15.375], [9.97, 0.643, 18.805], [9.174, 3.404, 15.549], [4.07, 7.384, 14.268], [8.965, 4.875, 14.211], [2.068, 2.436, 17.131], [0.11, 8.389, 11.808], [8.489, 4.642, 16.802], [0.32, 5.654, 14.43], [7.578, 6.003, 13.998], [7.118, 2.453, 17.354], [8.057, 2.015, 12.347], [8.591, 7.556, 16.741], [7.149, 9.682, 17.01], [2.772, 7.642, 19.04], [5.474, 1.201, 15.674], [8.486, 7.519, 14.048], [9.074, 1.222, 13.702], [6.305, 0.792, 17.313], [3.672, 8.338, 12.832], [0.925, 3.994, 17.688], [1.658, 4.564, 13.534]]}, "run_times": ["melt and quench of 2 cells with the learned potential PET-MAD, 64 runs (166 atoms): 2,293 to 5,733 s each on 4 vCPUs (AMD EPYC, Intel Xeon).", "r²SCAN relaxation, 127 runs (166 atoms): 90 to 1,188 s each on 16 vCPUs (AMD EPYC, Intel Xeon).", "HSE06 single point, 4 runs (166 atoms): 429 to 590 s each on 16 vCPUs (AMD EPYC)."]}